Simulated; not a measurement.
{"reaction": "[Al(C₆H₄O₂)(H₂O)₄]⁺ + C₆H₄O₂²⁻ ⇌ [Al(C₆H₄O₂)₂(H₂O)₂]⁻ + 2 H₂O", "what": "Binding of C₆H₄O₂²⁻, to give Al(III) with 2 × catecholate, at a net charge of −1", "ligand": {"name": "catecholate", "as_a_neutral_molecule": "C₆H₆O₂", "SMILES_without_its_movable_protons,_and_with_its_donors_numbered": "[O-:1]c1ccccc1[O-:2]"}, "about": "An equilibrium in water at 25 °C and infinite dilution, of the sort that decides what wet etches, cleans and polishes dissolve and keep in solution. A complex here has one central atom, and is given in its lowest form found, with whatever number of bound waters that has. Ions and ligands are crossed to fill series, so many of these species would really precipitate, polymerise or react further, or form too slowly to be seen, and none of that is considered.", "series": ["Binding of C₆H₄O₂²⁻, to give M(III) with 2 × catecholate, at a net charge of −1", "Binding of L, with a charge of −2, to give Al(III) with 2 × L, at a net charge of −1", "Binding of C₆H₄O₂²⁻, to give Al(III) with n × catecholate, at a net charge of +3 − 2n"], "method": {"solvent": "There are two models of the water, both inside a continuum. The fuller one gives each solute 12 explicit outer waters, beyond any that are bound to its centre. The other has no outer waters. The continuum has no hydrogen bonds, and hydrates small or highly charged ions too weakly, so without outer waters a reaction that neutralises charge is often too favourable by many powers of ten.", "structures": "The learned potential OrbMol-v2, with a cheap continuum and corrections from DFT, searched the number of bound waters, the donors, the protons' places, the shape and the conformation. The lowest forms were then relaxed in B3LYP-D4 by PySCF, in C-PCM water with SMD's radii, with def2-SVP on H to F, def2-TZVP on heavier atoms (less the main groups' f functions), and diffuse functions on N, chalcogens and halogens. They were ranked by their free energy in ωB97M-V, the main method, less 8 kJ/mol for each bound water, which is our estimate of its gain from outer waters. The lowest was given outer waters, as were any close second and any likely form with one or two more bound waters, which may last only among outer ones. The lowest of those was then taken, by that method and the potential's vibrations, or by DFT's own where those were in doubt. It's used in every method. The model with no outer waters uses the form from which that cluster was begun, which needn't be its own lowest. Except under its clusters, a species is described below as it is with no outer waters.", "outer_waters": "The learned potential searched about 250 arrangements of the outer waters on that form, and B3LYP-D4 relaxed the whole of the likeliest cluster in which the solute keeps its protons and ligands. Its vibrations are from one-sided differences of DFT's forces, less the potential's estimate of their anharmonic error. A solute X has the chemical potential of X(H₂O)₁₂, less that of (H₂O)₁₂ at a twelfth of the liquid's concentration. One minimum so stands for the liquid's many arrangements. Bound waters may come off as it relaxes, which leaves more than 12 outer ones, and those further ones are subtracted at water's own chemical potential. The solute's conformation isn't searched again among the waters, so it may keep an inner hydrogen bond that they would really open. A free ligand, or an ion with only water's ligands, usually has the mean of two or three independent searches. Any CCSD(T) value with outer waters is ωB97M-V's, plus what CCSD(T) changes in the reaction without them, in which each proton is for this counted as H₃O⁺ less H₂O. There is none if a species has another form among the waters.", "free_energies": "All methods share the terms for nuclear motion: a rigid rotor with B3LYP-D4's unscaled harmonic vibrations, from differences of its forces, with Grimme's free-rotor entropy for modes under about 100 cm⁻¹. Small imaginary wavenumbers, which waters' nearly free turns often give, count as real. The terms include the spin's multiplicity and the symmetry number, which for a complex and its clusters is that of its donors on the nearest ideal polyhedron, halved if it's chiral and its ligand isn't. A linear complex has the whole molecule's, if that is larger. Other forms, conformers and orbital degeneracy aren't counted. Solutes are at 1 mol/L, and water is the pure liquid.", "energies": "Final energies are single points by PySCF, in the def2-TZVPD basis with density fitting, in SMD's continuum of water at 25 °C, with SMD18's radii for Br and I and at least 2 Å for each metal. Elements past Kr have def2's scalar-relativistic core potentials, and there is no other relativity, no spin–orbit coupling and no counterpoise correction. The second continuum is C-PCM, with 1.2 times the van der Waals radii (1.32 Å for H, and at least 2.4 Å for metals) and no surface tensions. The values in a vacuum are on the same structures. There most ions with two or more negative charges don't bind their last electrons, which only the basis holds in.", "water": "With outer waters, a water molecule's chemical potential is the step from (H₂O)₁₂ to (H₂O)₁₃, by the means of about 16 searches of each. Without them, it's that of one molecule in the continuum, at 55.34 mol/L.", "properties": "Charges, spins and Wiberg's bond orders are of ωB97M-V's orbitals in SMD, in intrinsic atomic orbitals that are built on the free atoms' Hartree–Fock orbitals. The frontier levels are that calculation's too, where the lowest empty one is often a diffuse state, and the dipole is about the centre of mass.", "tests": "Of 464 species that were searched again with twice the starts, 13 came out over 14 kJ/mol lower with outer waters, which is 2.5 powers of ten in a constant, and 13 as much higher. The largest fall was 25 kJ/mol. Of 925 searches of outer waters on ions that had several, 1 ended over 25 kJ/mol above their middle one, or the lower of two. Such a stray is left out, but wouldn't be noticed in a complex with a ligand, which nearly always has only one. In 189 reactions with no outer waters, ωB97M-V/def2-QZVPPD was 2.9 kJ/mol from the main method on average (4.2% of their free energies' mean size). In 189 reactions with no outer waters, ωB97M-V by Psi4 was 0.9 kJ/mol from the main method on average (1.3% of their free energies' mean size).", "runs": "The runs below include those on rival forms, whose warnings needn't apply to the forms that are used."}, "results": [{"model": "with 12 outer waters", "equation": "[Al(C₆H₄O₂)(H₂O)₄]⁺ + C₆H₄O₂²⁻ ⇌ [Al(C₆H₄O₂)₂(H₂O)₂]⁻ + 2 H₂O", "known_error": "Against 553 binding constants that were measured, or follow from measured constants, ωB97M-V's values with 12 outer waters were 2.5 powers of ten off on average (50% of their mean size), with a mean error of +1.8. The other methods' average misses were: PBE0-D3(BJ) 3.3, r²SCAN-D4 2.9, CCSD(T) 2.5 (on 131). Between like-charged cases that differ only in the ion or the ligand, the 2741 changes were off by 67% of their measured mean size, and 92% of the 1754 of a power of ten or more had the right sign. Within one oxidation state, the 2708 changes were off by 67% of their measured mean size, and 92% of the 1736 of a power of ten or more had the right sign. The check of ωB97M-V, whose marks were 2 powers of ten, 50% and 85%, was missed. For the 172 with a ligand that we class, like this one, as binding by two donors, the mean error was +2.3, with a standard deviation of 1.8. For the 7 with this case's charges, the mean error was +0.3, with a standard deviation of 2.8. For the 10 with this ion, the mean error was +3.8, with a standard deviation of 4.7. For the 9 with this ligand, the mean error was +2.7, with a standard deviation of 2.2.", "scatter": "Independent searches of one solute's outer waters scatter by about 6 kJ/mol, which here is a standard deviation of about 1.5 in the value.", "log₁₀ K of binding": {"ωB97M-V": 16.3, "PBE0-D3(BJ)": 15.2, "r²SCAN-D4": 13.7}, "agreement": "The 3 methods agree in sign, and span 2.6, or 16% of ωB97M-V's value. They share the structures and the model of the water, whose errors aren't in that spread."}, {"model": "with no outer waters", "equation": "[Al(C₆H₄O₂)(H₂O)₄]⁺ + C₆H₄O₂²⁻ ⇌ [Al(C₆H₄O₂)₂(H₂O)₂]⁻ + 2 H₂O", "known_error": "Against 553 binding constants that were measured, or follow from measured constants, ωB97M-V's values with no outer waters were 9.3 powers of ten off on average (185% of their mean size), with a mean error of +9.3. The other methods' average misses were: PBE0-D3(BJ) 10.0, r²SCAN-D4 10.1, LC-ωPBE-D3(BJ) 10.4, CCSD(T) 9.1 (on 188). Between like-charged cases that differ only in the ion or the ligand, the 2741 changes were off by 121% of their measured mean size, and 93% of the 1754 of a power of ten or more had the right sign. Within one oxidation state, the 2708 changes were off by 120% of their measured mean size, and 93% of the 1736 of a power of ten or more had the right sign. The check of ωB97M-V, whose marks were 2 powers of ten, 50% and 85%, was missed. For the 172 with a ligand that we class, like this one, as binding by two donors, the mean error was +9.8, with a standard deviation of 4.6. For the 7 with this case's charges, the mean error was +9.1, with a standard deviation of 3.3. For the 10 with this ion, the mean error was +20.4, with a standard deviation of 11.9. For the 9 with this ligand, the mean error was +15.7, with a standard deviation of 6.3.", "log₁₀ K of binding": {"ωB97M-V": 33.4, "PBE0-D3(BJ)": 32.7, "r²SCAN-D4": 32.0, "LC-ωPBE-D3(BJ)": 34.0}, "agreement": "The 4 methods agree in sign, and span 2.0, or 6% of ωB97M-V's value. They share the structures and the model of the water, whose errors aren't in that spread.", "in_another_continuum": {"ωB97M-V in C-PCM": 43.7}}], "free_energy's_parts_kJ_per_mol": {"ωB97M-V energy in a vacuum": -1186.0, "ωB97M-V SMD solvation": 1003.6, "B3LYP-D4 nuclear motion, with spin and symmetry": -8.1, "total with no outer waters": -190.5, "ωB97M-V change to the model with outer waters": 97.3, "total with 12 outer waters": -93.2}, "species": [{"species": "[Al(C₆H₄O₂)(H₂O)₄]⁺", "spin": "singlet", "coordination_number": 6, "shape": "octahedral", "opposite_each_other": ["H₂O and H₂O", "H₂O and phenolic O of C₆H₄O₂", "H₂O and phenolic O of C₆H₄O₂"], "bonds_to_the_centre": [{"donor": "phenolic O of C₆H₄O₂", "B3LYP-D4_lengths_Å": [1.826, 1.832], "ωB97M-V_bond_orders": [0.49, 0.48]}, {"donor": "H₂O", "B3LYP-D4_lengths_Å": [1.932, 1.951, 1.971, 1.983], "ωB97M-V_bond_orders": [0.35, 0.34, 0.33, 0.33]}], "ωB97M-V_charges_e": {"Al": 1.5, "C₆H₄O₂": -1.34, "H₂O, on average": 0.21}, "most_positive_proton": {"on": "O", "ωB97M-V_charge_e": 0.454, "B3LYP-D4_bond_length_Å": 0.972}, "ωB97M-V_levels_eV": {"highest filled": -7.624, "lowest empty": 0.406}, "ωB97M-V_dipole_D": 20.86, "ωB97M-V_SMD_solvation_energy_kJ_per_mol": -430.2, "B3LYP-D4_zero_point_energy_kJ_per_mol": 497.1, "symmetry_number": 2, "searched": {"relaxations by the learned potential": 528, "constitutions ranked by DFT": 48, "forms that DFT began to relax": 10}, "other_forms": [{"form": "[Al(C₆H₅O₂)(OH)(H₂O)₄]⁺", "spin": "singlet", "shape": "octahedral", "donors": {"phenolic O of C₆H₅O₂": 1, "H₂O": 4, "OH": 1}, "the_ligands'_movable_protons_are_on": {"phenolic O": 1}, "free_energy_above_it_with_no_outer_waters_kJ_per_mol": {"ωB97M-V": 32.5, "PBE0-D3(BJ)": 33.9, "r²SCAN-D4": 32.7, "LC-ωPBE-D3(BJ)": 36.2}}], "its_clusters_with_outer_waters": [{"hydrogen_bonds_given_to_the_outer_waters": 8, "hydrogen_bonds_taken_from_them": 4, "ωB97M-V_charge_on_them_e": 0.41, "B3LYP-D4_bonds_to_the_centre_Å": {"phenolic O of C₆H₄O₂": [1.879, 1.884], "H₂O": [1.917, 1.928, 1.935, 1.948]}, "ωB97M-V_chemical_potential_less_that_with_no_outer_waters_kJ_per_mol": -64.2}]}, {"species": "C₆H₄O₂²⁻", "spin": "singlet", "ωB97M-V_most_negative_donor's_charge_e": -0.92, "ωB97M-V_levels_eV": {"highest filled": -6.271, "lowest empty": 1.374}, "ωB97M-V_dipole_D": 12.17, "ωB97M-V_SMD_solvation_energy_kJ_per_mol": -926.7, "B3LYP-D4_zero_point_energy_kJ_per_mol": 218.0, "symmetry_number": 2, "searched": {"relaxations by the learned potential": 132, "constitutions ranked by DFT": 1, "forms that DFT began to relax": 3}, "its_clusters_with_outer_waters": [{"hydrogen_bonds_given_to_the_outer_waters": 0, "hydrogen_bonds_taken_from_them": 6, "ωB97M-V_charge_on_them_e": -0.68, "ωB97M-V_chemical_potential_less_that_with_no_outer_waters_kJ_per_mol": -67.7}, {"hydrogen_bonds_given_to_the_outer_waters": 0, "hydrogen_bonds_taken_from_them": 6, "ωB97M-V_charge_on_them_e": -0.68, "ωB97M-V_chemical_potential_less_that_with_no_outer_waters_kJ_per_mol": -67.4}, {"hydrogen_bonds_given_to_the_outer_waters": 0, "hydrogen_bonds_taken_from_them": 6, "ωB97M-V_charge_on_them_e": -0.65, "ωB97M-V_chemical_potential_less_that_with_no_outer_waters_kJ_per_mol": -65.4}]}, {"species": "[Al(C₆H₄O₂)₂(H₂O)₂]⁻", "spin": "singlet", "coordination_number": 6, "shape": "octahedral", "opposite_each_other": ["H₂O and H₂O", "phenolic O of C₆H₄O₂ and phenolic O of C₆H₄O₂", "phenolic O of C₆H₄O₂ and phenolic O of C₆H₄O₂"], "bonds_to_the_centre": [{"donor": "phenolic O of C₆H₄O₂", "B3LYP-D4_lengths_Å": [1.859, 1.859, 1.859, 1.859], "ωB97M-V_bond_orders": [0.45, 0.45, 0.45, 0.45]}, {"donor": "H₂O", "B3LYP-D4_lengths_Å": [2.067, 2.069], "ωB97M-V_bond_orders": [0.29, 0.29]}], "ωB97M-V_charges_e": {"Al": 1.42, "C₆H₄O₂, on average": -1.39, "H₂O, on average": 0.18}, "most_positive_proton": {"on": "O", "ωB97M-V_charge_e": 0.435, "B3LYP-D4_bond_length_Å": 0.971}, "ωB97M-V_levels_eV": {"highest filled": -7.29, "lowest empty": 0.642}, "ωB97M-V_dipole_D": 2.34, "ωB97M-V_SMD_solvation_energy_kJ_per_mol": -291.7, "B3LYP-D4_zero_point_energy_kJ_per_mol": 590.8, "symmetry_number": 4, "searched": {"relaxations by the learned potential": 528, "constitutions ranked by DFT": 44, "forms that DFT began to relax": 9}, "other_forms": [{"form": "[Al(C₆H₄O₂)₂(H₂O)]⁻", "spin": "singlet", "shape": "trigonal bipyramidal", "donors": {"phenolic O of C₆H₄O₂": 4, "H₂O": 1}, "free_energy_above_it_with_no_outer_waters_kJ_per_mol": {"ωB97M-V": -0.4, "PBE0-D3(BJ)": -4.5, "r²SCAN-D4": 2.8, "LC-ωPBE-D3(BJ)": -4.5}}, {"form": "[Al(C₆H₄O₂)(C₆H₅O₂)(OH)]⁻", "spin": "singlet", "shape": "tetrahedral", "donors": {"phenolic O of C₆H₄O₂": 2, "phenolic O of C₆H₅O₂": 1, "OH": 1}, "the_ligands'_movable_protons_are_on": {"phenolic O": 1}, "free_energy_above_it_with_no_outer_waters_kJ_per_mol": {"ωB97M-V": 11.7, "PBE0-D3(BJ)": 6.8, "r²SCAN-D4": 19.4, "LC-ωPBE-D3(BJ)": 6.1}}], "B3LYP-D4_harmonic_wavenumbers_cm⁻¹": "27 60 76 85 99 104 137 164 180 209 214 247 250 255 265 273 310 336 362 400 443 462 469 477 480 535 554 556 579 586 587 631 633 639 641 674 689 753 754 763 765 814 821 866 867 870 882 936 938 978 980 1036 1037 1104 1105 1142 1143 1224 1235 1276 1288 1289 1294 1377 1378 1478 1479 1516 1521 1577 1579 1622 1622 1631 1633 3162 3162 3168 3168 3176 3176 3187 3187 3744 3744 3819 3819", "B3LYP-D4_atoms_Å": "Al 0.000 0.000 0.000; O 0.631 -0.662 -1.619; C 1.875 -1.156 -1.490; C 2.620 -1.731 -2.522; C 3.916 -2.214 -2.265; C 4.461 -2.121 -0.982; C 3.718 -1.545 0.065; C 2.431 -1.063 -0.179; O 1.631 -0.497 0.742; H 2.184 -1.799 -3.523; H 4.495 -2.663 -3.077; H 5.469 -2.498 -0.785; H 4.136 -1.469 1.073; O -1.676 0.381 -0.709; C -2.458 0.990 0.199; C -3.773 1.403 -0.025; C -4.495 2.035 1.006; C -3.901 2.251 2.252; C -2.576 1.838 2.488; C -1.852 1.209 1.473; O -0.586 0.772 1.586; H -4.230 1.230 -1.003; H -5.524 2.356 0.825; H -4.463 2.743 3.050; H -2.103 2.002 3.460; O -0.721 -1.862 0.540; O 0.749 1.846 -0.551; H 0.817 1.974 -1.511; H -1.667 -1.900 0.756; H -0.261 -2.260 1.297; H 0.258 2.614 -0.216", "its_clusters_with_outer_waters": [{"hydrogen_bonds_given_to_the_outer_waters": 4, "hydrogen_bonds_taken_from_them": 6, "ωB97M-V_charge_on_them_e": -0.16, "B3LYP-D4_bonds_to_the_centre_Å": {"phenolic O of C₆H₄O₂": [1.873, 1.876, 1.886, 1.894], "H₂O": [1.959, 2.018]}, "ωB97M-V_chemical_potential_less_that_with_no_outer_waters_kJ_per_mol": -51.8}], "the_first_cluster's_B3LYP-D4_atoms_Å": "Al 0.000 0.000 0.000; O 0.459 -1.005 -1.512; C 1.776 -1.297 -1.529; C 2.414 -2.026 -2.535; C 3.797 -2.264 -2.454; C 4.537 -1.776 -1.374; C 3.902 -1.044 -0.355; C 2.531 -0.804 -0.431; O 1.824 -0.115 0.495; H 1.829 -2.408 -3.375; H 4.292 -2.835 -3.244; H 5.612 -1.964 -1.314; H 4.467 -0.659 0.498; O -1.832 0.028 -0.445; C -2.549 0.719 0.473; C -3.928 0.913 0.413; C -4.567 1.666 1.414; C -3.825 2.219 2.460; C -2.433 2.026 2.526; C -1.791 1.273 1.539; O -0.470 1.030 1.495; H -4.497 0.478 -0.412; H -5.649 1.818 1.367; H -4.323 2.807 3.235; H -1.846 2.457 3.340; O -0.271 -1.687 1.073; O 0.375 1.662 -0.967; H 0.536 1.699 -1.947; H -1.186 -1.989 1.322; H 0.267 -1.679 1.896; H -0.166 2.459 -0.735; O -2.763 -2.580 1.585; H -2.999 -2.604 0.624; H -2.748 -3.508 1.866; O -3.086 -2.249 -1.114; H -2.594 -1.399 -0.955; H -2.459 -2.813 -1.591; O 1.748 -1.208 2.970; H 1.968 -0.811 2.092; H 1.492 -0.421 3.489; O 1.108 4.443 1.330; H 1.714 3.669 1.284; H 0.806 4.453 2.268; O -0.471 -0.501 -3.948; H -0.139 -0.782 -3.048; H -0.254 -1.219 -4.560; O -1.677 3.473 -3.050; H -2.101 2.581 -2.980; H -1.457 3.710 -2.128; O 0.664 1.998 -3.625; H -0.111 2.604 -3.593; H 0.296 1.137 -3.927; O -2.652 0.894 -2.916; H -2.380 0.600 -2.013; H -2.020 0.410 -3.488; O -1.004 3.879 -0.250; H -0.259 4.150 0.355; H -1.700 3.546 0.341; O 2.804 2.206 1.419; H 2.501 1.347 1.016; H 3.757 2.258 1.256; O 1.073 1.591 3.587; H 0.434 1.381 2.847; H 1.879 1.829 3.086; O 0.272 4.186 3.988; H 0.550 3.235 3.967; H 0.869 4.611 4.621"}], "run_times": ["a search by a learned potential (OrbMol-v2, with a cheap continuum), with single points by B3LYP-D4 in C-PCM water in PySCF, 3 runs (3 to 28 atoms): 18 to 699 s each on 8 vCPUs (AMD EPYC).", "relaxation of the likeliest forms by B3LYP-D4 in C-PCM water, in PySCF, 2 runs (28 atoms): 271 to 965 s each on 8 vCPUs (AMD EPYC).", "a search by a learned potential (OrbMol-v2, with a cheap continuum), with single points and forces by B3LYP-D4 in C-PCM water in PySCF, 2 runs (28 atoms): 675 to 827 s each on 8 vCPUs (AMD EPYC, Intel Xeon).", "relaxation of the likeliest forms by B3LYP-D4 in C-PCM water, in PySCF, 2 runs (3 to 12 atoms): 17 to 85 s each on 4 vCPUs (AMD EPYC).", "vibrations by B3LYP-D4 in C-PCM water, in PySCF, 2 runs (3 to 12 atoms): 5 to 221 s each on 4 vCPUs (AMD EPYC).", "def2-TZVPD single points in PySCF, in four functionals in SMD water, and in ωB97M-V also in C-PCM and a vacuum, 4 runs (3 to 25 atoms): 11 to 1,382 s each on 4 vCPUs (AMD EPYC).", "def2-TZVPD single points in PySCF, in four functionals in SMD water, and in ωB97M-V also in C-PCM and a vacuum, 7 runs (28 to 31 atoms): 626 to 1,235 s each on 8 vCPUs (AMD EPYC, Intel Xeon).", "vibrations by B3LYP-D4 in C-PCM water, in PySCF, 5 runs (25 to 31 atoms): 532 to 1,855 s each on 16 vCPUs (AMD EPYC, Intel Xeon).", "a search of outer waters by a learned potential (OrbMol-v2, with a cheap continuum), 5 runs (48 to 67 atoms): 1,015 to 1,874 s each on 32 vCPUs (AMD EPYC).", "relaxation with outer waters by B3LYP-D4 in C-PCM water, in PySCF, 4 runs (48 to 61 atoms): 545 to 1,119 s each on 16 vCPUs (AMD EPYC).", "vibrations with outer waters by B3LYP-D4 in C-PCM water, in PySCF, 13 runs (48 to 67 atoms): 985 to 3,925 s each on 32 vCPUs (AMD EPYC, Intel Xeon).", "def2-TZVPD single points in PySCF, in three functionals in SMD water (61 atoms): 928 s on 32 vCPUs (AMD EPYC).", "def2-TZVPD single points in PySCF, in three functionals in SMD water, 3 runs (48 atoms): 778 to 1,150 s each on 16 vCPUs (AMD EPYC, Intel Xeon).", "a search by a learned potential (OrbMol-v2, with a cheap continuum), with single points and forces by B3LYP-D4 in C-PCM water in PySCF, 2 runs (37 atoms): 1,452 to 1,453 s each on 16 vCPUs (AMD EPYC).", "relaxation of the likeliest forms by B3LYP-D4 in C-PCM water, in PySCF (34 atoms): 1,851 s on 16 vCPUs (AMD EPYC).", "relaxation with outer waters by B3LYP-D4 in C-PCM water, in PySCF (67 atoms): 983 s on 32 vCPUs (AMD EPYC).", "def2-TZVPD single points in PySCF, in three functionals in SMD water (67 atoms): 1,137 s on 60 vCPUs (Intel Xeon)."]}